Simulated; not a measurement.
{"formula": "Eu2Ta2O7", "space_group": "Cmcm", "property": "Mössbauer parameters", "of": {"nucleus": "151Eu"}, "method": {"name": "r²SCAN", "program": "dft", "known_error": "In our tests its isomer shifts missed 26 measured ones by 1.3 mm/s on average, of a range of 14."}, "notes": ["The parameters are for atoms at rest. Velocities are for the γ ray of 21.54 keV. The coupling is eQVzz, for the ground level's tabulated quadrupole moment Q of +903 mb (Stone, IAEA, INDC(NDS)-0833, 2021). A site's number counts its element's sites in the structure's order.", "The isomer shift is against EuF₃, from the density at the nucleus by a straight line that is fitted to the measured shifts of 26 sites. It spreads the shifts of Eu(II) about half as widely again as they are measured. For Eu(III) it has held only in oxides and a fluoride. Beside Cl and Br, r²SCAN left that ion partly divalent, and its shift 4 mm/s too low. We haven't compared this nucleus's calculated couplings with measured ones.", "Spin–orbit coupling is left out, which can move the gradients at and beside Eu and Ta. In our tests it moved some heavy elements' by next to nothing, and Bi's in Bi₂Se₃ by over half.", "The gradients are those of the magnetic state, whose order, uneven filling of the orbitals or slight distortion can give a site a gradient or an asymmetry that the structure's symmetry forbids.", "In a metal, Eu that is really trivalent or of intermediate valence can come out too nearly divalent, with a shift that is several mm/s too low.", "The remaining notes are on the crystal's structure and ground state.", "r²SCAN can make the volume of a compound of divalent Eu 5% too small.", "r²SCAN can choose the wrong magnetic order in a metal."], "caution": "The crystal's structure or ground state is in some doubt; see the notes after the results.", "structure": {"cell": {"a": 3.969, "b": 27.15, "c": 5.643}, "sites": [["Eu", "4c", 0, 0.2845, 0.25], ["Eu", "4c", 0, 0.5555, 0.25], ["Ta", "4c", 0, 0.1593, 0.25], ["Ta", "4c", 0, 0.9457, 0.25], ["O", "4a", 0, 0, 0], ["O", "4c", 0, 0.4516, 0.25], ["O", "4c", 0, 0.6517, 0.25], ["O", "8f", 0, 0.1001, 0.0124], ["O", "8f", 0, 0.2079, 0.0082]], "relaxed_in": "r²SCAN", "starting_structure": "a measured one from the Crystallography Open Database"}, "values": {"sites": {"Eu1": {"isomer_shift_mm_per_s": -10.9, "quadrupole_coupling_mm_per_s": 24.87, "Vzz_1e21_V_per_m2": 19.8, "asymmetry": 0.58, "Vzz_axis": "along b"}, "Eu2": {"isomer_shift_mm_per_s": -13.3, "quadrupole_coupling_mm_per_s": 6.06, "Vzz_1e21_V_per_m2": 4.82, "asymmetry": 0.45, "Vzz_axis": "along c (towards a neighbouring O)"}}, "mean_isomer_shift_mm_per_s": -12.1}, "ground_state": {"method": "r²SCAN", "program": "dft", "energy_above_hull_meV_per_atom": 0, "magnetic_order": "ferromagnetic", "kind_of_order_is_decided_in_this_method": false}, "notes_on_the_results": {"notes": ["No hyperfine field is given, since in our tests at Eu and Gd its contact part was 3 to 8 times the whole measured field.", "The remaining notes are on the crystal's structure and ground state.", "The magnetic order is undecided, since the lowest states are too close to rank with confidence.", "r²SCAN puts europium's filled 4f states too high, which often closes a gap, and then makes its magnetic order unreliable. In that functional the crystal's electrons nearly fill whole bands, so the real one may well be a semiconductor.", "Spin–orbit coupling takes the ground state's density of states at the Fermi level from 0.44 to 0.73 per eV per atom. So large a change may come from a sharp peak, and is then unreliable."]}, "run_times": {"this_property": ["r²SCAN single point with electric field gradients, 2 runs (22 atoms, spin-polarised): 1.9 min (405 k-points) and 3.9 min (720 k-points) on 16 vCPUs (AMD EPYC)."]}}